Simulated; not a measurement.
{"series": "Loss of NH2 from La(NH2)Z2 as a radical, in the gas", "what_changes": "the ligand Z, which stays", "about": "These values are gathered from the members' own records, and the series may have further members that aren't given here. A pair of members is compared in the methods that have both. The methods disagree on it if two put it in opposite orders, each by more than any stated margin, and it's otherwise too close to tell if one is within that margin. Signs are counted likewise. A percentage is null where the mean size is within the margin. Agreement between methods doesn't show that they're right.", "quantities": [{"quantity": "the reaction's enthalpy at 298 K, in kJ/mol", "methods_and_checks": ["Single points, in Gaussian bases, on PBE0-D3(BJ) structures, with shared vibrational and spin–orbit terms. CCSD(T) is in a triple-zeta basis, with MP2's correction to quadruple zeta. A member may never have been made. The check that follows covers only the members that are marked as within it. On 30 measured transition metals' bond enthalpies (nearly all to F, Cl or methyl, and none of them to Zr or Hf), ωB97M-V is off by a mean of 18 kJ/mol (4.8%), and passes the marks that were set beforehand."], "members": [{"member": "LaCp2(NH2) (Z = Cp)", "note": "CCSD(T) is unsure for LaCp2, whose T1 diagnostic is 0.070.", "ωB97M-V": 404.5, "PBE0-D3(BJ)": 379.2, "r²SCAN-D4": 373.3, "ωB97M(2)": 394.6, "CCSD(T)": 398.2}, {"member": "LaCl2(NH2) (Z = Cl)", "ωB97M-V": 426.3, "PBE0-D3(BJ)": 406.7, "r²SCAN-D4": 399.3, "ωB97M(2)": 416.0, "CCSD(T)": 410.7}, {"member": "La(NH2)3 (Z = NH2, amido)", "ωB97M-V": 399.5, "PBE0-D3(BJ)": 378.7, "r²SCAN-D4": 374.4, "ωB97M(2)": 386.0, "CCSD(T)": 385.1}], "agreement": {"margin": 4.0, "all methods": {"on_each_member's_sign": {"agree": 3, "disagree": 0}, "on_each_pair's_order": {"agree": 2, "disagree": 0, "too_close_to_tell": 1}}, "PBE0-D3(BJ) against ωB97M-V": {"on_each_member's_sign": {"agree": 3, "disagree": 0}, "on_each_pair's_order": {"agree": 2, "disagree": 0, "too_close_to_tell": 1}, "mean_difference": -21.9, "mean_absolute_difference_as_percent_of_the_mean_size": 5.3, "mean_absolute_difference_in_changes_between_members_as_percent_of_their_mean_size": 21.3}, "r²SCAN-D4 against ωB97M-V": {"on_each_member's_sign": {"agree": 3, "disagree": 0}, "on_each_pair's_order": {"agree": 2, "disagree": 0, "too_close_to_tell": 1}, "mean_difference": -27.8, "mean_absolute_difference_as_percent_of_the_mean_size": 6.8, "mean_absolute_difference_in_changes_between_members_as_percent_of_their_mean_size": 22.8}, "ωB97M(2) against ωB97M-V": {"on_each_member's_sign": {"agree": 3, "disagree": 0}, "on_each_pair's_order": {"agree": 3, "disagree": 0}, "mean_difference": -11.2, "mean_absolute_difference_as_percent_of_the_mean_size": 2.7, "mean_absolute_difference_in_changes_between_members_as_percent_of_their_mean_size": 13.4}, "CCSD(T) against ωB97M-V": {"on_each_member's_sign": {"agree": 3, "disagree": 0}, "on_each_pair's_order": {"agree": 3, "disagree": 0}, "mean_difference": -12.1, "mean_absolute_difference_as_percent_of_the_mean_size": 3.0, "mean_absolute_difference_in_changes_between_members_as_percent_of_their_mean_size": 34.7}}}, {"quantity": "the length of the bond that breaks, in Å", "methods_and_checks": ["Relaxed in PBE0-D3(BJ), in the DFT code. On 33 measured gas-phase bond lengths, PBE0-D3(BJ) is off by a mean of 0.009 Å (0.5%), and passes the marks that were set beforehand."], "members": [{"member": "LaCp2(NH2) (Z = Cp)", "PBE0-D3(BJ)": 2.268}, {"member": "LaCl2(NH2) (Z = Cl)", "PBE0-D3(BJ)": 2.211}, {"member": "La(NH2)3 (Z = NH2, amido)", "PBE0-D3(BJ)": 2.278}]}]}